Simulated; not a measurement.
{"material": "amorphous SiO₂/largely crystalline HfO₂ with an oxide layer of 50% La and 50% Sm", "family": "dipole layers between amorphous silica and largely crystalline hafnia", "design": {"dopant": "La", "codopant": "Sm", "share": 50}, "added_cations_1e14_per_cm2": {"La": 3.63, "Sm": 3.63}, "method": "Learned potentials made this structure. NEP89 quenched the two films, and PET-MAD relaxed them, and then, with every mass set to 25 u, melted the middle of the stack at 5000 K, held it at 3200 K for 4.5 ps, cooled it to 1400 K in 9 ps and then to 100 K, and relaxed it. r²SCAN in our DFT code at 500 eV (PAW, Γ point, dipole correction) then relaxed it for up to 12 steps, towards 0.12 eV/Å. Atoms tagged 0 stayed where the potentials put them, and those tagged 2 moved as one body. The undoped stacks' and crystalline oxides' values were calculated beforehand in our DFT code, with the same PAW files. A threshold shift is the vacuum step of a blank, which is the same stack with a layer of HfO₂, less this stack's. The learned potential is poor for open 4f shells, so it melted Y in place of Sm, and only the DFT relaxation tells the two apart. There Sm is trivalent, with its 4f electrons held in the core, so their levels are left out of the gap.", "check_against_measurements": "This method missed its check: for six elements, differences between mean shifts were 0.32 V off, where 0.25 was allowed and predicting no change gives 0.44. That supports a large change's direction, and not its size. The other quantities are unchecked. No measured shift was compared for Sm.", "limits": "There is no silicon channel, gate metal or fixed charge, and the layer was put at the interface by hand. The potentials have no explicit long-range electrostatics. PET-MAD's energies favour large dipoles more than r²SCAN's do, so it probably exaggerates differences between layers. The slab's free faces can set its gap. The melt's height is fixed by an assumed volume for each oxide, which the added thickness mostly repeats.", "note": "This is one small glass. Its step scatters from glass to glass by 0.6 to 1.2 V, depending on the layer, so only the mean of many is a prediction. A state's shares are as our DFT code divides it among the atoms, and another division would give other shares.", "caution": "Some of these results are doubtful; see the notes after them.", "zero_of_the_shifts": "The blank only adds HfO₂ to HfO₂, which should shift nothing, yet its vacuum step lies 0.26 ± 0.05 V from that of the stack with no layer, for an unknown cause. So the zero of these shifts is unsure by about that much, and those from the blank were mostly more negative than the measured ones.", "threshold_shift_of_all_cells_V": {"mean": -0.546, "standard_error": 0.072, "cells": 128, "mean_from_the_stack_with_no_layer": -0.282}, "r2SCAN": {"vacuum_step_hafnia_less_silica_eV": -2.447, "slab_gap_eV": 3.826, "highest_filled_state_shares": {"O": 0.95, "Si": 0.03, "Hf": 0.0, "Sm": 0.0, "La": 0.02}, "lowest_empty_state_shares": {"O": 0.4, "Si": 0.0, "Hf": 0.6, "Sm": 0.0, "La": 0.0}, "threshold_shift_V": 0.503, "largest_force_left_eV_per_angstrom": 0.118, "dopants": {"La": {"effective_coordination_number": 4.76, "oxygen_bond_angstrom": 2.406, "share_of_its_oxygens_on_Si": 0.5, "share_of_its_oxygens_on_Hf": 0.6}, "Sm": {"effective_coordination_number": 5.9, "oxygen_bond_angstrom": 2.338, "share_of_its_oxygens_on_Si": 0.17, "share_of_its_oxygens_on_Hf": 0.88}}, "Si_O_Si_bridges": 42, "oxygens_on_one_Si": 12, "O_O_bonds": 0}, "structure_from_the_learned_potentials": {"cell_angstrom": [10.5, 10.5, 30.0], "elements": "O O O O O Si Si O Si Si Si Si O O O O O O Si O O O Si O Si Si O Si Si O O O O O O Si O O O O Si O O O O Si Si Si O O O Si Si Si O O O O O O O Si O O O Si O O Si Si O O Hf Hf O Hf Hf O Hf O O O O O Hf O O O O Hf O O Hf Hf Hf Hf Hf O Hf O O Hf Hf O O O O O O O O Hf O O Hf O Hf O O O O O Hf O O Hf O O O O O Hf O O O O Hf O Hf O O O Hf O Sm O O O Sm La La O O O Sm La O O O O La Sm O O", "tags": "11100010101011010011110001001100010111001110101101010011110111000111000021212112221112111112212111112221211122222222222121111112212221112112122211111111111111111111", "positions_angstrom": [[7.265, 0.834, 9.837], [1.158, 7.911, 9.907], [3.544, 10.015, 13.148], [3.056, 2.138, 5.555], [9.836, 2.84, 7.848], [6.588, 8.017, 8.805], [8.794, 10.42, 12.384], [6.633, 6.939, 7.601], [2.713, 8.249, 9.586], [5.746, 5.693, 7.113], [7.032, 3.863, 12.694], [9.728, 3.36, 6.294], [9.111, 9.921, 10.856], [7.826, 8.438, 14.993], [7.892, 8.933, 8.65], [2.181, 3.319, 11.257], [4.562, 0.267, 6.723], [6.863, 2.815, 7.788], [7.891, 6.561, 11.241], [1.131, 1.314, 12.608], [6.749, 2.4, 12.049], [6.745, 7.272, 10.277], [1.737, 2.535, 6.389], [1.404, 1.349, 7.465], [3.181, 6.99, 6.968], [0.407, 6.474, 10.152], [0.522, 5.616, 8.797], [4.098, 9.515, 7.589], [8.956, 8.04, 13.859], [5.218, 0.261, 11.309], [2.936, 9.624, 8.741], [5.341, 8.984, 8.478], [10.031, 4.957, 6.419], [2.8, 0.754, 10.77], [1.696, 6.51, 6.567], [1.624, 1.789, 11.165], [3.532, 8.641, 10.952], [7.286, 10.171, 12.853], [3.284, 7.019, 8.603], [5.412, 4.876, 8.474], [3.488, 2.474, 16.45], [0.522, 1.715, 9.962], [7.437, 5.031, 11.611], [1.871, 3.975, 7.158], [2.446, 4.844, 13.473], [6.883, 3.196, 6.193], [9.734, 2.732, 13.402], [1.526, 4.457, 12.234], [3.531, 8.483, 6.466], [10.353, 2.341, 14.847], [0.426, 2.668, 5.433], [3.705, 10.185, 11.543], [5.512, 3.273, 8.588], [0.095, 1.511, 8.421], [9.328, 6.619, 10.498], [8.033, 7.382, 12.651], [1.218, 5.783, 11.349], [9.708, 9.441, 13.36], [6.562, 4.777, 6.064], [8.751, 7.237, 17.635], [9.16, 1.47, 12.585], [8.427, 10.266, 9.42], [9.449, 0.382, 8.323], [4.343, 6.039, 6.388], [8.344, 2.953, 5.586], [6.175, 1.489, 10.844], [5.391, 2.661, 10.045], [5.853, 4.288, 13.68], [0.892, 5.282, 7.259], [4.426, 1.811, 6.346], [4.299, 2.592, 7.769], [5.72, 2.302, 5.498], [7.404, 1.725, 24.137], [0.263, 8.089, 20.34], [2.152, 0.582, 24.556], [2.227, 4.937, 18.701], [3.904, 1.732, 24.136], [3.392, 0.944, 19.801], [7.08, 7.53, 16.668], [2.148, 5.835, 24.564], [0.401, 2.985, 22.558], [9.152, 8.275, 24.506], [5.626, 4.161, 20.982], [7.006, 5.795, 15.832], [4.026, 2.662, 20.448], [5.656, 0.582, 24.56], [9.172, 4.177, 20.903], [2.24, 3.404, 17.102], [0.847, 0.884, 17.038], [7.395, 3.047, 20.422], [0.408, 3.765, 18.823], [0.399, 5.511, 22.749], [3.899, 6.985, 24.134], [2.085, 0.013, 18.387], [9.152, 9.643, 23.027], [5.417, 5.46, 19.272], [3.858, 7.868, 16.738], [4.42, 7.208, 14.932], [0.236, 2.697, 20.5], [2.16, 3.754, 20.762], [9.149, 5.833, 24.567], [0.401, 1.728, 24.137], [5.653, 9.646, 23.031], [5.574, 9.478, 20.828], [5.651, 5.838, 24.563], [5.436, 6.775, 17.745], [0.803, 1.024, 19.649], [2.638, 6.166, 17.068], [7.404, 0.26, 22.739], [5.651, 3.024, 24.511], [9.152, 3.02, 24.519], [2.151, 9.649, 23.028], [2.148, 8.276, 24.5], [0.4, 8.237, 22.547], [7.402, 6.982, 24.136], [0.4, 0.264, 22.741], [9.151, 4.392, 23.044], [7.411, 2.983, 22.558], [5.648, 8.278, 24.506], [8.946, 7.03, 20.357], [3.902, 8.237, 22.548], [5.937, 6.998, 20.427], [0.124, 2.895, 16.785], [5.549, 9.135, 16.447], [0.444, 9.111, 18.61], [7.466, 8.398, 20.414], [9.853, 4.765, 16.705], [7.406, 8.232, 22.55], [3.9, 5.51, 22.751], [3.727, 1.087, 17.31], [3.905, 0.263, 22.744], [5.651, 4.398, 23.041], [2.153, 3.023, 24.511], [7.393, 9.547, 18.726], [7.196, 4.407, 18.839], [5.911, 1.844, 19.811], [0.4, 6.984, 24.133], [8.854, 2.115, 17.362], [3.983, 8.11, 20.461], [9.15, 0.577, 24.557], [9.226, 9.492, 20.861], [7.403, 5.509, 22.75], [2.148, 4.396, 23.04], [3.903, 2.985, 22.554], [9.346, 0.296, 18.629], [2.135, 8.935, 20.855], [2.978, 2.058, 14.987], [4.057, 3.944, 18.898], [9.262, 5.4, 18.894], [1.636, 0.327, 14.562], [7.291, 3.708, 16.054], [10.119, 7.166, 14.49], [8.874, 1.736, 20.21], [8.295, 3.553, 13.746], [4.126, 5.016, 14.706], [0.423, 7.191, 16.56], [3.738, 9.012, 18.635], [0.045, 3.88, 12.629], [4.823, 3.422, 16.27], [3.501, 6.28, 19.785], [5.64, 9.164, 13.952], [5.363, 0.071, 18.61], [0.796, 6.407, 19.216], [2.231, 8.988, 16.373]]}, "structure_after_r2SCAN": {"cell_angstrom": [10.5, 10.5, 30.0], "elements": "O O O O O Si Si O Si Si Si Si O O O O O O Si O O O Si O Si Si O Si Si O O O O O O Si O O O O Si O O O O Si Si Si O O O Si Si Si O O O O O O O Si O O O Si O O Si Si O O Hf Hf O Hf Hf O Hf O O O O O Hf O O O O Hf O O Hf Hf Hf Hf Hf O Hf O O Hf Hf O O O O O O O O Hf O O Hf O Hf O O O O O Hf O O Hf O O O O O Hf O O O O Hf O Hf O O O Hf O Sm O O O Sm La La O O O Sm La O O O O La Sm O O", "tags": "11100010101011010011110001001100010111001110101101010011110111000111000021212112221112111112212111112221211122222222222121111112212221112112122211111111111111111111", "positions_angstrom": [[7.32, 0.862, 9.826], [1.161, 7.926, 9.914], [3.683, 9.918, 13.123], [3.056, 2.138, 5.555], [9.836, 2.84, 7.848], [6.588, 8.017, 8.805], [8.79, 10.335, 12.36], [6.633, 6.939, 7.601], [2.717, 8.244, 9.577], [5.746, 5.693, 7.113], [7.091, 3.823, 12.678], [9.728, 3.36, 6.294], [9.096, 9.831, 10.836], [7.967, 8.311, 15.013], [7.892, 8.933, 8.65], [2.236, 3.287, 11.198], [4.562, 0.267, 6.723], [6.863, 2.815, 7.788], [7.898, 6.534, 11.224], [1.133, 1.329, 12.588], [6.762, 2.375, 12.032], [6.75, 7.264, 10.282], [1.737, 2.535, 6.389], [1.404, 1.349, 7.465], [3.181, 6.99, 6.968], [0.42, 6.483, 10.142], [0.522, 5.616, 8.797], [4.098, 9.515, 7.589], [9.041, 7.953, 13.82], [5.277, 0.213, 11.213], [2.936, 9.624, 8.741], [5.341, 8.984, 8.478], [10.031, 4.957, 6.419], [2.828, 0.693, 10.815], [1.696, 6.51, 6.567], [1.665, 1.759, 11.138], [3.576, 8.593, 10.927], [7.295, 10.099, 12.871], [3.284, 7.019, 8.603], [5.412, 4.876, 8.474], [3.639, 2.2, 16.342], [0.549, 1.677, 9.956], [7.45, 5.002, 11.59], [1.871, 3.975, 7.158], [2.333, 4.753, 13.453], [6.883, 3.196, 6.193], [9.816, 2.629, 13.279], [1.509, 4.409, 12.142], [3.531, 8.483, 6.466], [10.437, 2.257, 14.731], [0.426, 2.668, 5.433], [3.794, 10.128, 11.516], [5.512, 3.273, 8.588], [0.095, 1.511, 8.421], [9.346, 6.619, 10.514], [8.011, 7.345, 12.656], [1.257, 5.77, 11.304], [9.741, 9.376, 13.321], [6.562, 4.777, 6.064], [9.068, 7.085, 17.53], [9.167, 1.382, 12.501], [8.438, 10.254, 9.413], [9.449, 0.382, 8.323], [4.343, 6.039, 6.388], [8.344, 2.953, 5.586], [6.2, 1.482, 10.811], [5.392, 2.654, 10.042], [5.958, 4.233, 13.727], [0.892, 5.282, 7.259], [4.426, 1.811, 6.346], [4.299, 2.592, 7.769], [5.72, 2.302, 5.498], [7.543, 1.35, 24.048], [0.415, 7.79, 20.232], [2.29, 0.206, 24.468], [2.37, 4.662, 18.599], [4.043, 1.357, 24.048], [3.529, 0.682, 19.611], [7.302, 7.424, 16.728], [2.287, 5.46, 24.476], [0.54, 2.61, 22.469], [9.29, 7.9, 24.417], [5.76, 3.847, 20.897], [7.304, 5.631, 15.985], [4.166, 2.364, 20.349], [5.795, 0.206, 24.471], [9.315, 3.845, 20.819], [2.421, 3.138, 17.01], [0.93, 0.631, 16.883], [7.534, 2.749, 20.331], [0.576, 3.454, 18.731], [0.538, 5.135, 22.661], [4.038, 6.61, 24.045], [2.215, -0.287, 18.211], [9.291, 9.268, 22.939], [5.554, 5.172, 19.176], [4.018, 7.607, 16.652], [4.464, 6.96, 14.83], [0.377, 2.381, 20.392], [2.295, 3.42, 20.698], [9.288, 5.458, 24.478], [0.54, 1.353, 24.048], [5.792, 9.271, 22.943], [5.725, 9.147, 20.738], [5.79, 5.462, 24.475], [5.6, 6.58, 17.726], [0.941, 0.728, 19.509], [2.85, 5.86, 16.954], [7.543, -0.115, 22.65], [5.79, 2.648, 24.423], [9.291, 2.645, 24.431], [2.29, 9.274, 22.939], [2.287, 7.901, 24.411], [0.539, 7.861, 22.458], [7.541, 6.607, 24.048], [0.539, -0.112, 22.653], [9.29, 4.017, 22.956], [7.55, 2.608, 22.469], [5.786, 7.902, 24.417], [9.091, 6.722, 20.271], [4.041, 7.862, 22.459], [6.08, 6.654, 20.389], [0.289, 2.679, 16.659], [5.655, 8.894, 16.333], [0.636, 8.821, 18.519], [7.605, 8.05, 20.342], [10.279, 4.625, 16.593], [7.545, 7.857, 22.461], [4.039, 5.134, 22.662], [3.801, 0.753, 17.079], [4.044, -0.112, 22.655], [5.79, 4.022, 22.953], [2.292, 2.647, 24.423], [7.493, 9.037, 18.527], [7.289, 4.088, 18.746], [6.056, 1.534, 19.759], [0.538, 6.609, 24.045], [8.986, 2.002, 17.233], [4.125, 7.795, 20.371], [9.289, 0.201, 24.469], [9.34, 9.178, 20.758], [7.542, 5.134, 22.662], [2.287, 4.02, 22.952], [4.042, 2.61, 22.466], [9.481, -0.006, 18.443], [2.28, 8.611, 20.802], [3.096, 1.987, 14.842], [4.193, 3.651, 18.816], [9.391, 5.105, 18.728], [1.754, 0.19, 14.438], [7.373, 3.501, 15.93], [10.234, 7.054, 14.324], [9.002, 1.435, 20.076], [8.386, 3.473, 13.669], [4.027, 4.728, 14.728], [0.602, 6.918, 16.385], [3.845, 8.713, 18.564], [0.026, 3.798, 12.442], [5.016, 3.07, 16.248], [3.646, 5.971, 19.703], [5.756, 8.8, 13.842], [5.493, -0.216, 18.457], [0.983, 6.122, 19.159], [2.395, 8.769, 16.332]]}, "notes_on_the_results": {"known_limit": "Where our DFT code holds a lanthanide's 4f shell in the core, it uses pslibrary's PAW files with an added f projector. That projector was set by agreement with VASP, so a repeat in VASP isn't wholly independent. "}, "run_times": ["melt and quench of 2 cells with the learned potential PET-MAD, 64 runs (164 atoms): 2,513 to 6,662 s each on 4 vCPUs (AMD EPYC, Intel Xeon).", "r²SCAN relaxation in our DFT code, 128 runs (164 atoms): 166 to 1,082 s each on 16 vCPUs (AMD EPYC, Intel Xeon).", "HSE06 single point in our DFT code, 4 runs (164 atoms): 564 to 1,004 s each on 16 vCPUs (AMD EPYC, Intel Xeon)."]}